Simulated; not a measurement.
{"formula": "Y6ZrO12", "space_group": "R-3", "property": "surface energy and band edges", "of": {"face": "(2 1 -3 1)", "terminations": ["2 O (out of 3 O), with O at 0.22 Å, 2 O at 0.42 Å, Y at 0.71 Å, Y at 0.82 Å, Y2Zr at 0.96 Å, Y at 1.11 Å, Y at 1.21 Å, 2 O at 1.51 Å, O at 1.70 Å, 3 O at 1.90 Å and 3 O at 3.10 Å beneath it as cut", "O (out of 3 O), with 3 O at 1.25 Å and O at 1.45 Å beneath it as cut"]}, "method": {"name": "r²SCAN on a slab, with HSE06 for the band edges that are marked so", "program": "dft", "known_error": "Magnets with a gap are untested, and on ten faces of other crystals ionisation energies were on average 0.8 eV too low in r²SCAN and 0.4 eV off in HSE06, and up to 1.7 and 1.1 too low."}, "notes": ["The band edges are the crystal's own, and leave out the face's states in the gap, which either side may hold.", "The moments are sizes, for each element's outermost atoms, however deep those lie. Each is within a sphere whose radius is about 0.4 of its atom's shortest bond, so a change in that bond at the face changes the value by that alone.", "The cut isn't flat, but goes round some atoms.", "The cut breaks 14.1 Y–O (2.20 to 2.41 Å) and 2.3 Zr–O (2.10 Å) bonds per nm², for the two new faces together.", "The slab's two sides differ, so its energy and stress are their means, and any pair of numbers is in the order of the terminations.", "The slab's atoms weren't shaken in DFT, so any distortion that orders the orbitals at the face may have been missed. In our tests with a U on six faces whose ions have a choice of orbitals, shaking lowered two surface energies, by 12 and 23%.", "The slab is bare and stoichiometric. A learned potential (PET-OMat) chose its cut and starting positions, from which r²SCAN relaxed it, with its middle held. A reconstruction may have been missed.", "The remaining notes are on the crystal's structure and ground state.", "Where the moments lie on non-metals, the gap in r²SCAN can be far narrower than a hybrid functional's.", "r²SCAN can choose the wrong magnetic order, or give one to a crystal that really has none."], "caution": "Some of these results are doubtful; see the notes after them.", "structure": {"cell": {"a": 9.9, "c": 9.264}, "sites": [["Y", "18f", 0.0592, 0.265, 0.655], ["Zr", "3a", 0, 0, 0], ["O", "18f", 0.0404, 0.204, 0.8918], ["O", "18f", 0.0482, 0.2269, 0.3976]], "relaxed_in": "r²SCAN", "starting_structure": "a calculated one from the Alexandria database", "slab": {"atoms": 114, "thickness_A": 18.5, "surface_cell": {"a": 6.44, "b": 13.52, "gamma": 77.9}}}, "values": {"mean_surface_energy_J_per_m2": 0.84, "ionisation_energy_eV": [5.84, 6.42], "electron_affinity_eV": [5.26, 5.84], "ionisation_energy_hse06_eV": [6.55, 7.0], "electron_affinity_hse06_eV": [4.86, 5.31], "filled_surface_states_above_valence_top_eV": 0.37, "mean_tensile_surface_stress_averaged_over_directions_N_per_m": 1.0, "outer_atoms_move_out_from_slab_middle_A": [{"O": -0.17}, {"O": -0.3}], "moment_within_spheres_of_topmost_atoms_μB": [{"O": 0.05}, {"O": 0.38}], "their_moment_within_spheres_in_the_crystal_μB": [{"O": {"least": 0, "greatest": 0.44}}, {"O": 0.08}]}, "ground_state": {"method": "r²SCAN", "program": "dft", "energy_above_hull_meV_per_atom": 78, "magnetic_order": "antiferromagnetic", "kind_of_order_is_decided_in_this_method": false}, "notes_on_the_results": {"notes": ["Those differ slightly, which adds to the error of any difference between the runs, and can by itself fail a check.", "Relaxing forms new O–O bonds of 1.33 Å.", "It moves O atoms by up to 1.6 Å, so the values are of a face that has rearranged, and may no longer end as it was cut.", "The slab was started in the crystal's magnetic order, and no other was tried, but the spins of some O atoms near a face turned over.", "Another cut of this face gives 0.91 J/m².", "The remaining notes are on the crystal's structure and ground state.", "The magnetic order is undecided, since the lowest states are too close to rank with confidence.", "In its magnetic order, a distortion strains the crystal by up to 2.0% and shifts atoms by up to 0.10 Å, which is averaged out in the structure that is given."]}, "run_times": {"this_property": ["The learned potential PET-OMat, first guess at the structure, which DFT may not use (38 atoms): 8 s on 4 vCPUs (Intel Xeon).", "The learned potential PET-OMat, screening and relaxations of candidate slabs, 4 runs: from 84 s (at most 96 atoms, 1 face) to 7.8 min (at most 200 atoms, 8 faces) on 16 vCPUs, summing to 14 min.", "r²SCAN single point, 3 runs (spin-polarised): from 9 s (38 atoms, 396 k-points) to 38 s (228 atoms, 6 k-points, cell with vacuum) on one H100 GPU, summing to 65 s.", "r²SCAN single point, 15 runs (spin-polarised): from 27 s (38 atoms, 9 k-points, cell with vacuum) to 20 min (114 atoms, 36 k-points, cell with vacuum) on 16 vCPUs, summing to 64 min.", "r²SCAN single point, 3 runs (24 k-points, spin-polarised, cell with vacuum): from 23 min to 30 min (both of those: 228 atoms) on 32 vCPUs, summing to 78 min.", "r²SCAN relaxation in a fixed cell (152 atoms, 6 k-points, spin-polarised, cell with vacuum, 19 steps): 60 s on one H100 GPU.", "r²SCAN relaxation in a fixed cell, 2 runs (12 k-points, spin-polarised, cell with vacuum): 14 min (152 atoms, 8 steps) and 80 min (228 atoms, 20 steps) on 32 vCPUs.", "r²SCAN relaxation in a fixed cell, 4 runs (spin-polarised, cell with vacuum): from 2.4 min (76 atoms, 16 k-points, 6 steps) to 9.4 min (114 atoms, 8 k-points, 9 steps) on 16 vCPUs (AMD EPYC), summing to 22 min.", "r²SCAN single point with band energies (228 atoms, 24 k-points, bands at 14 k-points, spin-polarised, cell with vacuum): 41 min on 32 vCPUs (Intel Xeon).", "r²SCAN single point with band energies, 2 runs (38 atoms, bands at 1 k-point, spin-polarised): 48 s (18 k-points) and 93 s (50 k-points) on 4 vCPUs (Intel Xeon 6975P-C).", "r²SCAN single point with band energies, 3 runs (spin-polarised, cell with vacuum): from 3.8 min (76 atoms, 25 k-points, bands at 20 k-points) to 14 min (114 atoms, 15 k-points, bands at 17 k-points) on 16 vCPUs (AMD EPYC), summing to 28 min.", "HSE06 single point with band energies (38 atoms, 18 k-points, bands at 6 k-points, spin-polarised): 2.7 min on 32 vCPUs (AMD EPYC).", "HSE06 single point (152 atoms, 6 k-points, spin-polarised, cell with vacuum): 66 min on 32 vCPUs (Intel Xeon).", "HSE06 single point, 3 runs (spin-polarised, cell with vacuum): from 3.3 min (38 atoms, 9 k-points) to 22 min (76 atoms, 8 k-points) on 16 vCPUs (AMD EPYC), summing to 40 min.", "r²SCAN relaxation in a fixed cell, 2 runs (76 atoms, 8 k-points, spin-polarised, cell with vacuum): 41 min (9 steps) and 60 min (17 steps) on 16 vCPUs (AMD EPYC).", "r²SCAN relaxation in a fixed cell (38 atoms, 16 k-points, spin-polarised, cell with vacuum, 10 steps): 24 min on 32 vCPUs (AMD EPYC).", "r²SCAN relaxation in a fixed cell, with its SCF unconverged (38 atoms, 16 k-points, spin-polarised, cell with vacuum, 4 steps): 7.6 min on 16 vCPUs (AMD EPYC).", "Together these used 237 vCPU-hours and 2.1 min of an H100.", "These runs were for 4 cuts of its faces together."]}}